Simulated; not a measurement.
{"formula": "AgBiSe2", "space_group": "R-3m", "property": "spin–orbit splittings at the band edges", "method": {"name": "r²SCAN with spin–orbit coupling", "program": "dft", "known_error": "In our tests on 11 semiconductors with no atom heavier than tellurium, r²SCAN's split-off energies were typically 5% under the measured ones (in Carrier and Wei, arXiv:cond-mat/0403409), while its gaps are usually too narrow, and its spin splittings have had only one test against measurement (Sakano et al., arXiv:1205.3005)."}, "notes": ["The bands, and so the gap, were made self-consistent with spin–orbit coupling, with no atom moved.", "The crystal has an inversion, which with time reversal keeps every level twofold, so no band's spins are split.", "Coordinates of k are in the reciprocal axes of the conventional cell.", "The remaining notes are on the crystal's structure and ground state.", "A measured crystal that otherwise matches it is reported with a distortion to a lower symmetry, which the calculated one lacks.", "r²SCAN puts Cu's and Ag's filled d levels too high, so such a compound's gap is typically 0.6 to 1.1 eV too narrow, and can close.", "With spin–orbit coupling a gap in r²SCAN is usually too narrow, so it needn't be nearer the real one than the gap without."], "caution": "Some of these results are doubtful; see the notes after them.", "values": {"r²SCAN_gap_without_the_coupling_eV": 0.5, "r²SCAN_gap_with_the_coupling_eV": 0.23, "valence_top_at": "near k = (0.21, 0.21, 0)", "conduction_bottom_at": "zone-boundary point k = (0, 0, 1.5)", "valence_spin_splitting_meV": 0, "valence_spin_splitting_coefficient_α_eV_Å": 0, "conduction_spin_splitting_meV": 0, "conduction_spin_splitting_coefficient_α_eV_Å": 0}, "structure": {"cell": {"a": 4.171, "c": 19.793}, "sites": [["Ag", "3a", 0, 0, 0], ["Bi", "3b", 0, 0, 0.5], ["Se", "6c", 0, 0, 0.2538]], "relaxed_in": "r²SCAN", "starting_structure": "a calculated one from the Materials Project"}, "measured": ["The measured band gap is 0.6 eV, at an unstated temperature, for the crystal whose published structure has space group P-3m1 (quoted by Feng et al., Physical Review B, 2019).", "A measured gap includes the effects of vibrations and of spin–orbit coupling, which usually narrow it, and an optical one is lower again by the exciton's binding. Where the gap is indirect, a value that isn't said to be direct or indirect may be the lowest direct gap."], "ground_state": {"method": "r²SCAN", "program": "dft", "energy_above_hull_meV_per_atom": 0, "magnetic_order": "none"}, "notes_on_the_results": {"notes": ["In so narrow a gap the coupling may have inverted the bands, which this calculation doesn't check.", "Without the coupling, neither edge is a threefold level that lies clear of the other bands, so no split-off energy is given.", "The remaining notes are on the crystal's structure and ground state.", "Learned potentials relaxed some other structures of this formula and put them higher, and DFT didn't calculate them, so one may still be lower."]}, "run_times": {"this_property": ["r²SCAN+SOC single point with band energies (4 atoms, 196 k-points, with a search for the band edges): 51 s on 16 vCPUs (AMD EPYC)."]}}